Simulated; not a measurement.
{"series": "added Br, on bare Cu(111)", "what_changes": "the coverage", "about": "These values are gathered from the members' own records, and the series may have further members that aren't given here. A pair of members is compared in the methods that have both. The methods disagree on it if two put it in opposite orders, each by more than any stated margin, and it's otherwise too close to tell if one is within that margin. Signs are counted likewise. A percentage is null where the mean size is within the margin. Agreement between methods doesn't show that they're right.", "quantities": [{"quantity": "the mean energy of 1/2 Br₂(g) → Br(surface), in eV", "methods_and_checks": ["r²SCAN+rVV10, on the lowest structures that a search on learned potentials and DFT's relaxations found. A mean or a change counts from the starting surface. RPBE and rev-vdW-DF2 are single points on the r²SCAN+rVV10 structures and lattice, and of those only rev-vdW-DF2 has dispersion. The cell keeps the untreated lattice, so a modified layer can be strained. Energies have no zero-point, thermal or spin–orbit terms, and none is a barrier. Against measurements, r²SCAN+rVV10 overbound atoms on metals by a mean 12% of their bonds (28% for halogens), where RPBE erred by 5%, and its shifts of levels were off by 38%. Both missed our marks."], "members": [{"member": "1.5 per nm², or 1/12 for each (1×1) cell of the unreconstructed face", "note": "The added atoms lie on the surface, and break none of its back bonds.", "r²SCAN+rVV10": -2.17, "RPBE": -1.32, "rev-vdW-DF2": -1.79}, {"member": "4.6 per nm², or 1/4 for each (1×1) cell of the unreconstructed face", "note": "The added atoms lie on the surface, and break none of its back bonds.", "r²SCAN+rVV10": -2.21, "RPBE": -1.35, "rev-vdW-DF2": -1.84}, {"member": "6.1 per nm², or 1/3 for each (1×1) cell of the unreconstructed face", "note": "The added atoms lie on the surface, and break none of its back bonds.", "r²SCAN+rVV10": -2.23, "RPBE": -1.34, "rev-vdW-DF2": -1.86}, {"member": "9.1 per nm², or 1/2 for each (1×1) cell of the unreconstructed face", "note": "Back bonds broken in the cell: 8. Added atoms that lie beneath a neighbour: 0. Atoms other than H, N, O, S and halogens that lie over 1.2 Å from the starting places that they best match: 1 Cu (up to 4.3 Å; 1 lifted by over 1.5 Å, and at most 2.2). New bonds among the surface's own atoms: 2 Cu–Cu.", "r²SCAN+rVV10": -1.59, "RPBE": -0.8, "rev-vdW-DF2": -1.31}, {"member": "13.7 per nm², or 3/4 for each (1×1) cell of the unreconstructed face", "note": "Back bonds broken in the cell: 23. Added atoms that lie beneath a neighbour: 2. Atoms other than H, N, O, S and halogens that lie over 1.2 Å from the starting places that they best match: 3 Cu (up to 5.8 Å; 3 lifted by over 1.5 Å, and at most 5.0).", "r²SCAN+rVV10": -1.37, "RPBE": -0.81, "rev-vdW-DF2": -1.15}, {"member": "18.2 per nm², or 1 for each (1×1) cell of the unreconstructed face", "note": "Back bonds broken in the cell: 38. Added atoms that lie beneath a neighbour: 4. Atoms other than H, N, O, S and halogens that lie over 1.2 Å from the starting places that they best match: 6 Cu (up to 5.3 Å; 5 lifted by over 1.5 Å, and at most 5.1). New bonds among the surface's own atoms: 3 Cu–Cu. Its own record lists a doubt.", "r²SCAN+rVV10": -1.2, "RPBE": -0.55, "rev-vdW-DF2": -1.0}], "agreement": {"margin": 0.03, "all methods": {"on_each_member's_sign": {"agree": 6, "disagree": 0}, "on_each_pair's_order": {"agree": 11, "disagree": 0, "too_close_to_tell": 4}}, "RPBE against r²SCAN+rVV10": {"on_each_member's_sign": {"agree": 6, "disagree": 0}, "on_each_pair's_order": {"agree": 11, "disagree": 0, "too_close_to_tell": 4}, "mean_difference": 0.767, "mean_absolute_difference_as_percent_of_the_mean_size": 42.7, "mean_absolute_difference_in_changes_between_members_as_percent_of_their_mean_size": 28.4}, "rev-vdW-DF2 against r²SCAN+rVV10": {"on_each_member's_sign": {"agree": 6, "disagree": 0}, "on_each_pair's_order": {"agree": 14, "disagree": 0, "too_close_to_tell": 1}, "mean_difference": 0.303, "mean_absolute_difference_as_percent_of_the_mean_size": 16.9, "mean_absolute_difference_in_changes_between_members_as_percent_of_their_mean_size": 17.5}}}, {"quantity": "the change of the work function, in eV", "methods_and_checks": [{"for": ["1.5 per nm², or 1/12 for each (1×1) cell of the unreconstructed face", "4.6 per nm², or 1/4 for each (1×1) cell of the unreconstructed face", "6.1 per nm², or 1/3 for each (1×1) cell of the unreconstructed face"], "about": "r²SCAN+rVV10, on the lowest structures that a search on learned potentials and DFT's relaxations found. A mean or a change counts from the starting surface. RPBE and rev-vdW-DF2 are single points on the r²SCAN+rVV10 structures and lattice, and of those only rev-vdW-DF2 has dispersion. The cell keeps the untreated lattice, so a modified layer can be strained. Energies have no zero-point, thermal or spin–orbit terms, and none is a barrier. Against measurements, r²SCAN+rVV10 overbound atoms on metals by a mean 12% of their bonds (28% for halogens), where RPBE erred by 5%, and its shifts of levels were off by 38%. Both missed our marks."}, {"for": ["9.1 per nm², or 1/2 for each (1×1) cell of the unreconstructed face", "13.7 per nm², or 3/4 for each (1×1) cell of the unreconstructed face", "18.2 per nm², or 1 for each (1×1) cell of the unreconstructed face"], "about": "r²SCAN+rVV10, on the lowest structures that a search on learned potentials and DFT's relaxations found. A mean or a change counts from the starting surface. RPBE and rev-vdW-DF2 are single points on the r²SCAN+rVV10 structures and lattice, and of those only rev-vdW-DF2 has dispersion. The cell keeps the untreated lattice, so a modified layer can be strained. Energies have no zero-point, thermal or spin–orbit terms, and none is a barrier. Against measurements, r²SCAN+rVV10 overbound atoms on metals by a mean 12% of their bonds (28% for halogens), where RPBE erred by 5%, and its shifts of levels were off by 38%. Both missed our marks. A rebuilt layer's shift of levels depends on the structure that its search ended in, which all the methods share. In 76 such layers a second search moved it by a mean 22% (0.24 eV) in r²SCAN+rVV10, and by up to 2 eV, with a change of sign. It moved 78 plain overlayers' shifts by a mean 4%, and seven of those by 0.05 to 0.5 eV."}], "members": [{"member": "1.5 per nm², or 1/12 for each (1×1) cell of the unreconstructed face", "r²SCAN+rVV10": -0.01, "RPBE": 0.01, "rev-vdW-DF2": -0.02}, {"member": "4.6 per nm², or 1/4 for each (1×1) cell of the unreconstructed face", "r²SCAN+rVV10": 0.1, "RPBE": 0.13, "rev-vdW-DF2": 0.06}, {"member": "6.1 per nm², or 1/3 for each (1×1) cell of the unreconstructed face", "r²SCAN+rVV10": 0.17, "RPBE": 0.19, "rev-vdW-DF2": 0.11}, {"member": "9.1 per nm², or 1/2 for each (1×1) cell of the unreconstructed face", "r²SCAN+rVV10": 1.57, "RPBE": 1.5, "rev-vdW-DF2": 1.37}, {"member": "13.7 per nm², or 3/4 for each (1×1) cell of the unreconstructed face", "r²SCAN+rVV10": 1.14, "RPBE": 1.2, "rev-vdW-DF2": 1.11}, {"member": "18.2 per nm², or 1 for each (1×1) cell of the unreconstructed face", "note": "Its own record lists a doubt.", "r²SCAN+rVV10": 0.84, "RPBE": 0.8, "rev-vdW-DF2": 0.73}], "agreement": {"margin": 0.03, "all methods": {"on_each_member's_sign": {"agree": 5, "disagree": 0, "too_close_to_tell": 1}, "on_each_pair's_order": {"agree": 15, "disagree": 0}}, "RPBE against r²SCAN+rVV10": {"on_each_member's_sign": {"agree": 5, "disagree": 0, "too_close_to_tell": 1}, "on_each_pair's_order": {"agree": 15, "disagree": 0}, "mean_difference": 0.00333, "mean_absolute_difference_as_percent_of_the_mean_size": 6.3, "mean_absolute_difference_in_changes_between_members_as_percent_of_their_mean_size": 7.4}, "rev-vdW-DF2 against r²SCAN+rVV10": {"on_each_member's_sign": {"agree": 5, "disagree": 0, "too_close_to_tell": 1}, "on_each_pair's_order": {"agree": 15, "disagree": 0}, "mean_difference": -0.075, "mean_absolute_difference_as_percent_of_the_mean_size": 11.7, "mean_absolute_difference_in_changes_between_members_as_percent_of_their_mean_size": 10.4}}}, {"quantity": "the energy to take off Cu(g), in eV", "methods_and_checks": ["r²SCAN+rVV10. Each value is one local removal from the lowest structure that a search found, with ligands from within 5 Å. What stays behind was only relaxed, so a value is an upper bound, and can jump by several eV between members with the atom that was within reach and how well its hole heals. All the methods share those structures, so their agreement doesn't make such a jump a trend in etching. None has been checked against a measurement. RPBE and rev-vdW-DF2 are single points on the r²SCAN+rVV10 structures and lattice, and of those only rev-vdW-DF2 has dispersion. The cell keeps the untreated lattice, so a modified layer can be strained. Energies have no zero-point, thermal or spin–orbit terms, and none is a barrier."], "members": [{"member": "1.5 per nm², or 1/12 for each (1×1) cell of the unreconstructed face", "note": "Bonds cut: 9 Cu–Cu and 1 Cu–Br.", "r²SCAN+rVV10": 4.84, "RPBE": 3.52, "rev-vdW-DF2": 4.16}, {"member": "4.6 per nm², or 1/4 for each (1×1) cell of the unreconstructed face", "note": "Bonds cut: 9 Cu–Cu and 1 Cu–Br.", "r²SCAN+rVV10": 4.7, "RPBE": 3.34, "rev-vdW-DF2": 4.04}, {"member": "6.1 per nm², or 1/3 for each (1×1) cell of the unreconstructed face", "note": "Bonds cut: 9 Cu–Cu and 1 Cu–Br.", "r²SCAN+rVV10": 4.68, "RPBE": 3.3, "rev-vdW-DF2": 4.02}, {"member": "18.2 per nm², or 1 for each (1×1) cell of the unreconstructed face", "note": "Bonds cut: 2 Cu–Cu and 2 Cu–Br. Its own record lists a doubt.", "r²SCAN+rVV10": 3.96, "RPBE": 2.82, "rev-vdW-DF2": 3.49}], "agreement": {"margin": 0.03, "all methods": {"on_each_member's_sign": {"agree": 4, "disagree": 0}, "on_each_pair's_order": {"agree": 5, "disagree": 0, "too_close_to_tell": 1}}, "RPBE against r²SCAN+rVV10": {"on_each_member's_sign": {"agree": 4, "disagree": 0}, "on_each_pair's_order": {"agree": 5, "disagree": 0, "too_close_to_tell": 1}, "mean_difference": -1.3, "mean_absolute_difference_as_percent_of_the_mean_size": 28.6, "mean_absolute_difference_in_changes_between_members_as_percent_of_their_mean_size": 28.6}, "rev-vdW-DF2 against r²SCAN+rVV10": {"on_each_member's_sign": {"agree": 4, "disagree": 0}, "on_each_pair's_order": {"agree": 5, "disagree": 0, "too_close_to_tell": 1}, "mean_difference": -0.617, "mean_absolute_difference_as_percent_of_the_mean_size": 13.6, "mean_absolute_difference_in_changes_between_members_as_percent_of_their_mean_size": 23.7}}}, {"quantity": "the energy to take off CuBr(g), in eV", "methods_and_checks": ["r²SCAN+rVV10. Each value is one local removal from the lowest structure that a search found, with ligands from within 5 Å. What stays behind was only relaxed, so a value is an upper bound, and can jump by several eV between members with the atom that was within reach and how well its hole heals. All the methods share those structures, so their agreement doesn't make such a jump a trend in etching. None has been checked against a measurement. RPBE and rev-vdW-DF2 are single points on the r²SCAN+rVV10 structures and lattice, and of those only rev-vdW-DF2 has dispersion. The cell keeps the untreated lattice, so a modified layer can be strained. Energies have no zero-point, thermal or spin–orbit terms, and none is a barrier."], "members": [{"member": "1.5 per nm², or 1/12 for each (1×1) cell of the unreconstructed face", "note": "Bonds cut: 9 Cu–Cu and 3 Cu–Br. It had none of its 1 ligand, and took 1 from other atoms.", "r²SCAN+rVV10": 4.84, "RPBE": 3.0, "rev-vdW-DF2": 4.03}, {"member": "4.6 per nm², or 1/4 for each (1×1) cell of the unreconstructed face", "note": "Bonds cut: 9 Cu–Cu and 2 Cu–Br. It had 1 of its 1 ligand already.", "r²SCAN+rVV10": 4.85, "RPBE": 2.89, "rev-vdW-DF2": 4.05}, {"member": "6.1 per nm², or 1/3 for each (1×1) cell of the unreconstructed face", "note": "Bonds cut: 9 Cu–Cu and 2 Cu–Br. It had 1 of its 1 ligand already. With the rest in its lowest known form it would be 4.55 eV in r²SCAN+rVV10.", "r²SCAN+rVV10": 4.71, "RPBE": 2.71, "rev-vdW-DF2": 3.93}, {"member": "9.1 per nm², or 1/2 for each (1×1) cell of the unreconstructed face", "note": "Bonds cut: 3 Cu–Cu and 3 Cu–Br. It had 1 of its 1 ligand already.", "r²SCAN+rVV10": 2.01, "RPBE": 0.77, "rev-vdW-DF2": 1.62}, {"member": "13.7 per nm², or 3/4 for each (1×1) cell of the unreconstructed face", "note": "Bonds cut: 1 Cu–Cu and 3 Cu–Br. It had 1 of its 1 ligand already.", "r²SCAN+rVV10": 3.23, "RPBE": 2.05, "rev-vdW-DF2": 2.77}, {"member": "18.2 per nm², or 1 for each (1×1) cell of the unreconstructed face", "note": "Bonds cut: 5 Cu–Br. It had 1 of its 1 ligand already. Its own record lists a doubt.", "r²SCAN+rVV10": 2.31, "RPBE": 0.47, "rev-vdW-DF2": 1.85}], "agreement": {"margin": 0.03, "all methods": {"on_each_member's_sign": {"agree": 6, "disagree": 0}, "on_each_pair's_order": {"agree": 13, "disagree": 1, "too_close_to_tell": 1}}, "RPBE against r²SCAN+rVV10": {"on_each_member's_sign": {"agree": 6, "disagree": 0}, "on_each_pair's_order": {"agree": 13, "disagree": 1, "too_close_to_tell": 1}, "mean_difference": -1.68, "mean_absolute_difference_as_percent_of_the_mean_size": 45.8, "mean_absolute_difference_in_changes_between_members_as_percent_of_their_mean_size": 26.9}, "rev-vdW-DF2 against r²SCAN+rVV10": {"on_each_member's_sign": {"agree": 6, "disagree": 0}, "on_each_pair's_order": {"agree": 14, "disagree": 0, "too_close_to_tell": 1}, "mean_difference": -0.617, "mean_absolute_difference_as_percent_of_the_mean_size": 16.9, "mean_absolute_difference_in_changes_between_members_as_percent_of_their_mean_size": 14.8}}}, {"quantity": "the energy to take off CuBr₂(g), in eV", "methods_and_checks": ["r²SCAN+rVV10. Each value is one local removal from the lowest structure that a search found, with ligands from within 5 Å. What stays behind was only relaxed, so a value is an upper bound, and can jump by several eV between members with the atom that was within reach and how well its hole heals. All the methods share those structures, so their agreement doesn't make such a jump a trend in etching. None has been checked against a measurement. RPBE and rev-vdW-DF2 are single points on the r²SCAN+rVV10 structures and lattice, and of those only rev-vdW-DF2 has dispersion. The cell keeps the untreated lattice, so a modified layer can be strained. Energies have no zero-point, thermal or spin–orbit terms, and none is a barrier."], "members": [{"member": "4.6 per nm², or 1/4 for each (1×1) cell of the unreconstructed face", "note": "Bonds cut: 9 Cu–Cu and 5 Cu–Br. It had 1 of its 2 ligands, and took 1 from other atoms. With the rest in its lowest known form it would be 5.20 eV in r²SCAN+rVV10.", "r²SCAN+rVV10": 5.4, "RPBE": 2.98, "rev-vdW-DF2": 4.53}, {"member": "6.1 per nm², or 1/3 for each (1×1) cell of the unreconstructed face", "note": "Bonds cut: 5 Cu–Br and 9 Cu–Cu. It had 1 of its 2 ligands, and took 1 from other atoms.", "r²SCAN+rVV10": 5.42, "RPBE": 2.9, "rev-vdW-DF2": 4.55}, {"member": "9.1 per nm², or 1/2 for each (1×1) cell of the unreconstructed face", "note": "Bonds cut: 3 Cu–Cu and 5 Cu–Br. It had 2 of its 2 ligands already.", "r²SCAN+rVV10": 1.23, "RPBE": -0.7, "rev-vdW-DF2": 0.88}, {"member": "13.7 per nm², or 3/4 for each (1×1) cell of the unreconstructed face", "note": "Bonds cut: 1 Cu–Cu and 3 Cu–Br. It had 2 of its 2 ligands already.", "r²SCAN+rVV10": 2.36, "RPBE": 1.1, "rev-vdW-DF2": 1.94}, {"member": "18.2 per nm², or 1 for each (1×1) cell of the unreconstructed face", "note": "Bonds cut: 3 Cu–Cu and 6 Cu–Br. It had 2 of its 2 ligands already. Its own record lists a doubt.", "r²SCAN+rVV10": 1.7, "RPBE": -0.13, "rev-vdW-DF2": 1.34}], "agreement": {"margin": 0.03, "all methods": {"on_each_member's_sign": {"agree": 3, "disagree": 2}, "on_each_pair's_order": {"agree": 9, "disagree": 0, "too_close_to_tell": 1}}, "RPBE against r²SCAN+rVV10": {"on_each_member's_sign": {"agree": 3, "disagree": 2}, "on_each_pair's_order": {"agree": 9, "disagree": 0, "too_close_to_tell": 1}, "mean_difference": -1.99, "mean_absolute_difference_as_percent_of_the_mean_size": 61.8, "mean_absolute_difference_in_changes_between_members_as_percent_of_their_mean_size": 25.7}, "rev-vdW-DF2 against r²SCAN+rVV10": {"on_each_member's_sign": {"agree": 5, "disagree": 0}, "on_each_pair's_order": {"agree": 9, "disagree": 0, "too_close_to_tell": 1}, "mean_difference": -0.574, "mean_absolute_difference_as_percent_of_the_mean_size": 17.8, "mean_absolute_difference_in_changes_between_members_as_percent_of_their_mean_size": 12.8}}}]}